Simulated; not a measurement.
{"formula": "K3PaNp2O9", "space_group": "C2", "property": "orbital make-up of the electronic states", "method": {"name": "r²SCAN+U (U = 1 eV on Np), with Löwdin's projections of the states", "program": "dft", "known_error": "We haven't tested it with a U on an f shell, and without a U another choice of orbitals often changes a share by 10 to 60% of itself, and typically moves a centre by 0.1 eV, or by 0.3 for an early metal's d and 0.7 for a metal's p."}, "notes": ["The DFT code projects the states on free atoms' orbitals, made orthogonal by Löwdin's method, and our own script averages over energy, so counts and shares are approximate.", "A shell's centre is the mean energy of the middle 80% of its filled states, over all its element's atoms, and its marks are the means around their 10% and 90% points. Its count includes its share of the bonds, so a formally empty shell has one too.", "What a shell has below the lowest energy that is counted, as in the 2s bands of N, O and F, is left out, so its count can be short.", "Energies are from the valence-band top, and states are counted down to −12 eV, or −17 for K 3p. A shell may have gaps between its marks, so its centre is a mean and needn't be a level. Weight in a distant band can pull a mark far out, and the centre too.", "The U lowers the filled states of the shell that it acts on and raises the empty ones, so these figures depend on its size.", "In reality the 5f states of Pa and Np are much changed by spin–orbit coupling and by correlation, which are left out, so their figures are only a rough guide.", "The shares of the highest filled and the lowest empty state are means over any states that are degenerate with them. Those within 0.3 eV can differ, since a flatter band nearby can outweigh that state.", "The rest of the states lies in shells that aren't named, such as most elements' outer s, or in no orbital, as between the atoms. Most metals' empty p shells aren't projected on, so their neighbours' counts and shares take in part of that weight.", "The d shells of Pa and Np are wide enough to take in part of the neighbours' states, so their weight in the filled states can be too high.", "The remaining notes are on the crystal's structure and ground state.", "Few compounds of Pa have been made, so a missing competing phase is likelier than usual.", "The ground state's moments on neptunium are the spins alone, without the orbital moments that spin–orbit coupling brings. The real moments on neptunium, and their order, may be quite different, or they may vanish.", "With spin–orbit coupling a gap in r²SCAN+U is usually too narrow, so it needn't be nearer the real one than the gap without.", "r²SCAN+U can choose the wrong magnetic order, or give one to a crystal that really has none."], "caution": "The crystal's structure or ground state is in some doubt; see the notes after the results.", "structure": {"cell": {"a": 10.59, "b": 6.119, "c": 7.45, "beta": 90.1}, "sites": [["K", "2a", 0, 0, 0], ["K", "4c", 0.1663, 0.4967, 0.6683], ["Pa", "2b", 0, 0.9955, 0.5], ["Np", "4c", 0.1664, 0.4984, 0.1652], ["O", "2a", 0, 0.5126, 0], ["O", "4c", 0.0837, 0.2343, 0.331], ["O", "4c", 0.0873, 0.7293, 0.3326], ["O", "4c", 0.1644, 0.9877, 0.6709], ["O", "4c", 0.2455, 0.2763, 0.9985]], "relaxed_in": "r²SCAN+U (U = 1 eV on Np)", "starting_structure": "a calculated one from the Alexandria database"}, "values": {"filled_shells": {"K 3p": {"electrons_per_atom": 6.0, "centre_eV": -12.92, "lower_mark_eV": -13.0, "upper_mark_eV": -12.9}, "Pa 6d": {"electrons_per_atom": 1.6, "centre_eV": -3.75, "lower_mark_eV": -4.7, "upper_mark_eV": -2.6}, "Pa 5f": {"electrons_per_atom": 1.5, "centre_eV": -2.62, "lower_mark_eV": -3.6, "upper_mark_eV": -1.6}, "Np 6d": {"electrons_per_atom": 1.6, "centre_eV": -3.79, "lower_mark_eV": -4.7, "upper_mark_eV": -2.6}, "Np 5f": {"electrons_per_atom": 3.6, "centre_eV": -1.61, "lower_mark_eV": -3.4, "upper_mark_eV": -0.1}, "O 2p": {"electrons_per_atom": 4.7, "centre_eV": -2.84, "lower_mark_eV": -4.3, "upper_mark_eV": -1.6}}, "shares_within_0.3_eV_of_the_valence_band_top_percent": {"Np 5f": 74, "O 2p": 21, "Pa 5f": 1, "Np 6d": 1, "Pa 6d": 1, "the rest": 2}, "shares_within_0.3_eV_of_the_conduction_band_bottom_percent": {"Np 5f": 83, "O 2p": 9, "Pa 5f": 4, "Pa 6d": 1, "Np 6d": 1, "the rest": 3}, "shares_of_the_highest_filled_state_percent": {"Np 5f": 72, "O 2p": 24, "Pa 5f": 2, "Np 6d": 1, "the rest": 2}, "shares_of_the_lowest_empty_state_percent": {"Np 5f": 75, "O 2p": 12, "Pa 5f": 6, "Pa 6d": 1, "Np 6d": 1, "the rest": 5}}, "ground_state": {"method": "r²SCAN+U", "program": "dft", "energy_above_hull_meV_per_atom": 24, "magnetic_order": "antiferromagnetic"}, "notes_on_the_results": {"notes": ["The highest energy at which K 3p holds most of the states is −12.81 eV, and the next band begins 7.60 eV above that.", "The remaining notes are on the crystal's structure and ground state.", "The crystal's relaxation began in space group P-3m1 with 15 atoms in the primitive cell, and didn't keep that symmetry.", "The electrons with a U may settle in several states, and this is the lowest that a search found in this cell. An order of f orbitals can distort a crystal far more here than it really does."]}, "run_times": {"this_property": ["r²SCAN+U single point with density of states (30 atoms, 48 k-points, 432-point k-mesh for the density of states, spin-polarised): 17 min on 16 vCPUs (Intel Xeon)."]}}